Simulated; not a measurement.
{"material": "amorphous SiO₂/largely crystalline HfO₂ with an oxide layer of 75% Ta and 25% Ga", "family": "dipole layers between amorphous silica and largely crystalline hafnia", "design": {"dopant": "Ga", "codopant": "Ta", "share": 75}, "added_cations_1e14_per_cm2": {"Ga": 1.81, "Ta": 5.44}, "method": "Learned potentials made this structure. NEP89 quenched the two films, and PET-MAD relaxed them, and then, with every mass set to 25 u, melted the middle of the stack at 5000 K, held it at 3200 K for 4.5 ps, cooled it to 1400 K in 9 ps and then to 100 K, and relaxed it. r²SCAN at 500 eV (PAW, Γ point, dipole correction) then relaxed it for up to 12 steps, towards 0.12 eV/Å. Atoms tagged 0 stayed where the potentials put them, and those tagged 2 moved as one body. The undoped stacks' and crystalline oxides' values were calculated beforehand in the DFT code, with the same PAW files. A threshold shift is the vacuum step of a blank, which is the same stack with a layer of HfO₂, less this stack's.", "check_against_measurements": "This method missed its check: for six elements, differences between mean shifts were 0.32 V off, where 0.25 was allowed and predicting no change gives 0.44. That supports a large change's direction, and not its size. The other quantities are unchecked. No measured shift was compared for Ga.", "limits": "There is no silicon channel, gate metal or fixed charge, and the layer was put at the interface by hand. The potentials have no explicit long-range electrostatics. PET-MAD's energies favour large dipoles more than r²SCAN's do, so it probably exaggerates differences between layers. The slab's free faces can set its gap. The melt's height is fixed by an assumed volume for each oxide, which the added thickness mostly repeats.", "note": "This is one small glass. Its step scatters from glass to glass by 0.6 to 1.2 V, depending on the layer, so only the mean of many is a prediction. A state's shares are as the DFT code divides it among the atoms, and another division would give other shares.", "zero_of_the_shifts": "The blank only adds HfO₂ to HfO₂, which should shift nothing, yet its vacuum step lies 0.26 ± 0.05 V from that of the stack with no layer, for an unknown cause. So the zero of these shifts is unsure by about that much, and those from the blank were mostly more negative than the measured ones. This layer's mean shift is negative from the blank and positive from the stack with no layer, so the calculation doesn't show which way it moves a threshold.", "threshold_shift_of_all_cells_V": {"mean": -0.124, "standard_error": 0.075, "cells": 127, "mean_from_the_stack_with_no_layer": 0.145}, "r2SCAN": {"vacuum_step_hafnia_less_silica_eV": -2.313, "slab_gap_eV": 4.023, "highest_filled_state_shares": {"O": 0.96, "Si": 0.03, "Hf": 0.0, "Ta": 0.0, "Ga": 0.0}, "lowest_empty_state_shares": {"O": 0.35, "Si": 0.0, "Hf": 0.47, "Ta": 0.17, "Ga": 0.0}, "threshold_shift_V": 0.536, "largest_force_left_eV_per_angstrom": 0.097, "dopants": {"Ga": {"effective_coordination_number": 3.97, "oxygen_bond_angstrom": 1.862, "share_of_its_oxygens_on_Si": 0.12, "share_of_its_oxygens_on_Hf": 0.5}, "Ta": {"effective_coordination_number": 4.63, "oxygen_bond_angstrom": 1.916, "share_of_its_oxygens_on_Si": 0.39, "share_of_its_oxygens_on_Hf": 0.54}}, "Si_O_Si_bridges": 42, "oxygens_on_one_Si": 12, "O_O_bonds": 0}, "structure_from_the_learned_potentials": {"cell_angstrom": [10.5, 10.5, 30.0], "elements": "O O Si O Si Si Si O O O O Si O O O O O O O Si O Si O Si O Si Si O O Si O Si O O O O O Si O O Si O Si Si O O Si O O O O Si Si O O O Si O Si O O O O O O O O Si O Si Si O O O O O Hf O O Hf Hf Hf O O Hf O O O O O Hf O O Hf Hf Hf Hf O O O O O Hf O Hf O O O Hf O O O O O O O Hf Hf Hf Hf Hf O Hf Hf O O O O O O Hf O O Hf O O O Hf O O Hf O O O Ta O O Ga O O O O O O Ta O O O O Ta Ta O O Ga O Ta Ta O O O", "tags": "10101110010010010110101010010010010000111011101000000100111001110110001011212111111121122221121212111121122121122222111111212111111121111221111111111111111111111111111111", "positions_angstrom": [[1.16, 1.384, 10.98], [4.858, 1.587, 7.673], [5.025, 6.947, 9.528], [4.294, 5.002, 6.752], [9.753, 1.271, 13.707], [2.629, 0.778, 11.261], [1.593, 5.778, 12.686], [9.667, 4.363, 6.156], [8.791, 8.791, 8.299], [3.646, 1.355, 12.379], [9.619, 6.216, 7.819], [8.195, 3.984, 6.777], [4.245, 6.078, 10.622], [8.882, 0.385, 5.205], [7.023, 5.058, 6.421], [9.617, 2.762, 10.415], [2.601, 3.229, 5.94], [0.496, 1.464, 16.646], [5.85, 2.383, 13.638], [2.325, 1.642, 6.041], [0.702, 5.182, 13.92], [7.65, 1.052, 6.051], [10.211, 9.94, 19.411], [9.894, 7.629, 8.556], [4.365, 8.451, 12.445], [5.708, 5.776, 7.008], [1.197, 8.036, 6.28], [0.64, 5.434, 11.406], [0.794, 8.129, 7.877], [0.125, 5.529, 6.726], [5.788, 8.191, 10.236], [8.999, 10.402, 8.305], [2.305, 1.253, 7.644], [4.63, 3.569, 11.326], [0.942, 1.291, 5.298], [7.701, 0.554, 7.603], [5.988, 5.991, 8.596], [3.509, 1.893, 8.551], [5.906, 0.059, 11.583], [9.068, 6.79, 12.43], [4.431, 5.064, 11.855], [0.524, 9.231, 5.427], [5.728, 8.947, 11.695], [2.794, 8.72, 12.694], [10.046, 2.845, 13.359], [8.339, 3.732, 8.374], [9.899, 4.241, 14.107], [3.242, 3.494, 8.56], [4.696, 9.592, 7.117], [5.389, 7.23, 6.347], [7.774, 2.646, 5.998], [4.857, 0.524, 6.416], [4.173, 8.086, 7.024], [8.527, 5.054, 10.62], [3.883, 7.493, 8.518], [3.593, 0.827, 5.432], [8.257, 3.539, 10.018], [5.778, 5.541, 12.678], [9.683, 6.106, 11.107], [1.544, 5.079, 7.386], [6.196, 0.616, 5.517], [9.377, 0.716, 12.24], [3.582, 1.136, 9.954], [9.974, 7.336, 10.114], [0.556, 6.672, 5.659], [9.394, 0.277, 9.797], [3.048, 5.076, 12.702], [10.387, 0.167, 5.785], [2.803, 8.039, 6.164], [2.924, 4.26, 7.155], [10.039, 1.284, 10.872], [10.269, 0.291, 7.395], [3.026, 4.663, 20.094], [8.547, 0.99, 21.964], [6.146, 4.49, 22.972], [0.624, 4.427, 20.817], [1.871, 6.237, 23.948], [5.086, 6.236, 21.385], [2.253, 9.968, 18.429], [1.445, 6.271, 20.357], [8.041, 5.321, 16.157], [3.851, 0.875, 18.062], [5.382, 4.056, 18.596], [8.464, 7.975, 21.956], [9.556, 0.988, 23.726], [5.112, 2.768, 21.509], [7.768, 9.862, 20.186], [6.144, 0.99, 22.979], [8.342, 2.738, 24.073], [3.2, 7.988, 23.91], [7.034, 6.242, 22.353], [1.884, 7.376, 12.744], [4.008, 3.978, 15.852], [1.871, 9.734, 23.952], [4.12, 8.013, 22.021], [7.034, 2.739, 22.354], [1.828, 2.832, 20.218], [8.34, 6.232, 24.069], [4.082, 6.319, 17.917], [7.417, 5.742, 20.366], [9.164, 7.947, 18.11], [3.128, 7.988, 20.108], [9.558, 4.488, 23.713], [10.38, 2.752, 19.245], [6.797, 2.68, 18.07], [3.196, 0.986, 23.899], [0.119, 2.73, 23.01], [10.271, 9.492, 16.177], [7.034, 9.74, 22.357], [8.552, 4.366, 22.023], [2.634, 6.284, 22.1], [8.339, 9.734, 24.079], [0.118, 6.236, 23.013], [0.118, 9.734, 23.021], [6.143, 7.99, 22.98], [0.831, 4.483, 24.786], [4.111, 4.496, 22.033], [4.177, 0.998, 22.073], [3.152, 8.106, 18.039], [9.137, 4.477, 20.051], [5.888, 6.052, 19.052], [7.747, 2.719, 20.178], [9.556, 7.988, 23.722], [9.322, 8.236, 20.078], [3.198, 4.49, 23.898], [8.583, 1.448, 17.902], [7.456, 9.681, 17.104], [2.687, 9.72, 22.122], [4.699, 9.432, 17.742], [7.008, 6.211, 17.55], [3.432, 4.374, 17.63], [5.135, 9.748, 21.506], [0.831, 0.988, 24.795], [9.252, 1.11, 19.998], [6.878, 8.256, 12.597], [7.155, 6.806, 14.994], [9.902, 6.298, 19.919], [1.87, 2.735, 23.946], [0.83, 7.982, 24.793], [6.067, 8.019, 19.449], [1.626, 9.937, 20.324], [2.84, 2.582, 18.431], [0.684, 1.167, 20.875], [2.684, 2.793, 22.087], [5.486, 1.959, 11.899], [1.363, 6.974, 18.356], [0.688, 0.645, 14.128], [8.867, 0.223, 16.458], [9.844, 6.425, 15.992], [8.409, 4.883, 13.941], [3.014, 0.727, 16.198], [6.921, 3.618, 16.185], [7.015, 2.727, 10.74], [0.682, 8.157, 20.903], [10.429, 3.078, 17.28], [5.365, 1.768, 16.85], [1.325, 4.287, 17.421], [3.224, 0.95, 20.245], [5.826, 0.937, 19.049], [1.626, 10.263, 15.512], [7.332, 6.521, 13.215], [2.346, 9.693, 11.474], [9.707, 3.854, 15.689], [5.393, 2.901, 15.356], [2.61, 9.454, 14.116], [0.101, 7.716, 16.992], [6.441, 9.656, 18.617], [8.704, 4.176, 18.005], [1.95, 8.38, 16.351], [8.641, 0.989, 14.833]]}, "structure_after_r2SCAN": {"cell_angstrom": [10.5, 10.5, 30.0], "elements": "O O Si O Si Si Si O O O O Si O O O O O O O Si O Si O Si O Si Si O O Si O Si O O O O O Si O O Si O Si Si O O Si O O O O Si Si O O O Si O Si O O O O O O O O Si O Si Si O O O O O Hf O O Hf Hf Hf O O Hf O O O O O Hf O O Hf Hf Hf Hf O O O O O Hf O Hf O O O Hf O O O O O O O Hf Hf Hf Hf Hf O Hf Hf O O O O O O Hf O O Hf O O O Hf O O Hf O O O Ta O O Ga O O O O O O Ta O O O O Ta Ta O O Ga O Ta Ta O O O", "tags": "10101110010010010110101010010010010000111011101000000100111001110110001011212111111121122221121212111121122121122222111111212111111121111221111111111111111111111111111111", "positions_angstrom": [[1.226, 1.443, 10.968], [4.858, 1.587, 7.673], [5.051, 6.971, 9.522], [4.294, 5.002, 6.752], [9.99, 1.327, 13.758], [2.691, 0.842, 11.281], [1.692, 5.857, 12.689], [9.667, 4.363, 6.156], [8.791, 8.791, 8.299], [3.726, 1.416, 12.391], [9.619, 6.216, 7.819], [8.195, 3.984, 6.777], [4.334, 6.093, 10.651], [8.882, 0.385, 5.205], [7.023, 5.058, 6.421], [9.662, 2.78, 10.426], [2.601, 3.229, 5.94], [0.841, 1.597, 16.705], [6.011, 2.4, 13.701], [2.325, 1.642, 6.041], [0.844, 5.273, 13.95], [7.65, 1.052, 6.051], [10.617, 10.047, 19.546], [9.894, 7.629, 8.556], [4.422, 8.462, 12.42], [5.708, 5.776, 7.008], [1.197, 8.036, 6.28], [0.726, 5.495, 11.423], [0.794, 8.129, 7.877], [0.125, 5.529, 6.726], [5.834, 8.219, 10.218], [8.999, 10.402, 8.305], [2.305, 1.253, 7.644], [4.729, 3.595, 11.401], [0.942, 1.291, 5.298], [7.701, 0.554, 7.603], [5.988, 5.991, 8.596], [3.509, 1.893, 8.551], [5.97, 0.069, 11.625], [9.154, 6.806, 12.455], [4.534, 5.101, 11.895], [0.524, 9.231, 5.427], [5.793, 8.952, 11.691], [2.876, 8.78, 12.729], [10.249, 2.905, 13.417], [8.339, 3.732, 8.374], [10.088, 4.291, 14.172], [3.242, 3.494, 8.56], [4.696, 9.592, 7.117], [5.389, 7.23, 6.347], [7.774, 2.646, 5.998], [4.857, 0.524, 6.416], [4.173, 8.086, 7.024], [8.593, 5.067, 10.639], [3.883, 7.493, 8.518], [3.593, 0.827, 5.432], [8.307, 3.557, 10.018], [5.881, 5.561, 12.732], [9.749, 6.123, 11.117], [1.544, 5.079, 7.386], [6.196, 0.616, 5.517], [9.548, 0.764, 12.306], [3.616, 1.144, 9.955], [9.996, 7.352, 10.116], [0.556, 6.672, 5.659], [9.412, 0.304, 9.805], [3.148, 5.16, 12.731], [10.387, 0.167, 5.785], [2.803, 8.039, 6.164], [2.924, 4.26, 7.155], [10.104, 1.304, 10.871], [10.269, 0.291, 7.395], [3.419, 4.768, 20.22], [8.969, 1.109, 22.088], [6.558, 4.61, 23.091], [1.014, 4.52, 20.927], [2.283, 6.356, 24.068], [5.484, 6.352, 21.515], [2.625, 10.07, 18.562], [1.829, 6.381, 20.495], [8.325, 5.435, 16.226], [4.216, 0.958, 18.152], [5.764, 4.163, 18.729], [8.864, 8.092, 22.085], [9.968, 1.108, 23.846], [5.522, 2.886, 21.639], [8.17, 9.997, 20.326], [6.556, 1.109, 23.099], [8.754, 2.857, 24.193], [3.613, 8.108, 24.03], [7.446, 6.362, 22.473], [1.942, 7.457, 12.776], [4.396, 4.075, 15.98], [2.284, 9.853, 24.072], [4.525, 8.132, 22.132], [7.447, 2.859, 22.474], [2.226, 2.936, 20.326], [8.752, 6.352, 24.188], [4.439, 6.429, 18.07], [7.797, 5.821, 20.486], [9.534, 8.039, 18.264], [3.511, 8.114, 20.225], [9.97, 4.608, 23.833], [10.78, 2.855, 19.331], [7.154, 2.776, 18.185], [3.609, 1.106, 24.019], [0.532, 2.85, 23.13], [10.602, 9.607, 16.322], [7.447, 9.86, 22.476], [8.968, 4.492, 22.145], [3.038, 6.398, 22.224], [8.752, 9.854, 24.199], [0.531, 6.355, 23.132], [0.53, 9.854, 23.141], [6.556, 8.11, 23.1], [1.244, 4.603, 24.906], [4.514, 4.612, 22.153], [4.584, 1.118, 22.188], [3.497, 8.211, 18.139], [9.524, 4.583, 20.158], [6.263, 6.169, 19.177], [8.146, 2.827, 20.314], [9.969, 8.108, 23.842], [9.724, 8.351, 20.216], [3.611, 4.61, 24.018], [8.949, 1.558, 18.015], [7.824, 9.777, 17.245], [3.101, 9.844, 22.253], [5.079, 9.51, 17.921], [7.354, 6.326, 17.661], [3.817, 4.483, 17.743], [5.548, 9.867, 21.624], [1.243, 1.108, 24.915], [9.66, 1.223, 20.11], [6.928, 8.238, 12.608], [7.304, 6.819, 15.056], [10.286, 6.41, 20.088], [2.282, 2.855, 24.066], [1.242, 8.102, 24.913], [6.512, 8.123, 19.632], [2.027, 10.041, 20.459], [3.238, 2.686, 18.538], [1.081, 1.288, 21.004], [3.088, 2.905, 22.204], [5.588, 1.983, 11.962], [1.708, 7.096, 18.491], [0.932, 0.728, 14.2], [9.192, 0.344, 16.561], [10.12, 6.552, 16.105], [8.59, 4.918, 14.037], [3.354, 0.758, 16.293], [7.252, 3.694, 16.298], [7.08, 2.746, 10.764], [1.075, 8.266, 21.06], [10.782, 3.211, 17.361], [5.725, 1.837, 16.952], [1.695, 4.402, 17.502], [3.622, 1.054, 20.362], [6.199, 1.045, 19.172], [1.913, 10.367, 15.591], [7.44, 6.536, 13.265], [2.384, 9.772, 11.551], [9.993, 3.961, 15.777], [5.738, 2.956, 15.446], [2.801, 9.485, 14.182], [0.434, 7.809, 17.108], [6.83, 9.763, 18.766], [9.062, 4.279, 18.117], [2.28, 8.498, 16.478], [8.912, 1.064, 14.927]]}, "run_times": ["melt and quench of 2 cells with the learned potential PET-MAD, 64 runs (170 atoms): 2,412 to 5,219 s each on 4 vCPUs (AMD EPYC, Intel Xeon).", "r²SCAN relaxation, 128 runs (170 atoms): 120 to 754 s each on 16 vCPUs (AMD EPYC, Intel Xeon).", "HSE06 single point, 4 runs (170 atoms): 473 to 785 s each on 16 vCPUs (AMD EPYC, Intel Xeon)."]}